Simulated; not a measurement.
{"formula": "BaSbO3", "space_group": "C2/m", "property": "refractive index and optical absorption", "method": {"name": "r²SCAN by independent particles, moved to HSE06's gap, without excitons, local fields, phonons or spin–orbit coupling", "program": "dft", "known_error": "In our tests on 54 crystals with direct gaps over 1.2 eV, it missed the refractive index measured below the gap by 3% on average, while Abbe numbers were about a quarter too high, and absorption near the edge was often only half the measured."}, "notes": ["The onsets share the error of HSE06's gap. In our tests on 31 oxides and halides of Zn, Cd, Ga, In, Ge, Sn or Sb, HSE06's gap was nearly always narrower than the measured one, by 0.55 eV on average.", "Coordinates of k are in the reciprocal axes of the conventional cell."], "values": {"refractive_index_at_long_wavelengths": 2.35, "electronic_permittivity": 5.53, "refractive_index_at_589_nm": 2.63, "refractive_index_at_589_nm_by_polarisation": {"at 25° from a": 2.62, "along b": 2.63, "at 11° from c": 2.65}, "birefringence_at_long_wavelengths": 0.017, "birefringence_at_589_nm": 0.028, "abbe_number": null, "onset_of_direct_absorption_at_1_per_μm_eV": 2.71, "onset_above_band_gap_eV": 1.2, "onset_of_direct_absorption_at_10_per_μm_eV": 2.72, "direct_absorption_at_589_nm_per_μm": 0, "efficiency_of_an_ideal_solar_cell_0.5_μm_thick_by_direct_absorption_percent": 4.1}, "structure": {"cell": {"a": 10.383, "b": 5.991, "c": 6.014, "beta": 125.34}, "sites": [["Ba", "4i", 0.2497, 0, 0.749], ["Sb", "2a", 0, 0, 0], ["Sb", "2d", 0, 0.5, 0.5], ["O", "4i", 0.264, 0, 0.2296], ["O", "8j", 0.0176, 0.2631, 0.2822]], "relaxed_in": "r²SCAN", "starting_structure": "a calculated one from the Open Quantum Materials Database"}, "ground_state": {"method": "r²SCAN", "program": "dft", "energy_above_hull_meV_per_atom": 69, "magnetic_order": "none"}, "notes_on_the_results": {"notes": ["Every transition is moved up by 0.59 eV, which makes the least direct gap 2.71 eV, as in HSE06. The band gap in HSE06 is 1.51 eV, and without phonons nothing is absorbed between the two.", "The transition across r²SCAN's least direct gap, at the zone-boundary point k = (0, 0, 0.5), is allowed: its Kane energy 2|p|²/m is 3.37 eV, as a mean over polarisations.", "Up to 10 eV, the mean ε₂, smoothed by 0.1 eV, has peaks of 9.6 at 3.0 eV, 5.4 at 5.1 eV, 4.6 at 8.5 eV and 5.8 at 9.5 eV.", "The mean index rises by 0.5038 from 656 to 486 nm, for an Abbe number of 3.2, which doesn't count, since the crystal absorbs at or near those wavelengths.", "Sunlight (AM1.5G) offers 28.5 mA/cm² above the band gap of 1.51 eV, of which a film 500 nm thick on a mirror, with no reflection at its front, absorbs 3.9 by direct transitions. With only the radiative loss of a perfect absorber with that gap, a film's efficiency would be 4.1%. With so indirect a gap a real film also absorbs with a phonon's help, as silicon does, and could be far more efficient.", "The remaining notes are on the crystal's structure and ground state.", "At its size, the gap in r²SCAN is typically 20 to 40% too narrow, by our tests, and can be under half the real one."]}, "run_times": {"this_property": ["HSE06 single point with band energies, 2 runs (10 atoms, 5×5×5 k-mesh): 19 s (bands at 2 k-points) and 22 s (bands at 7 k-points) on 16 vCPUs (AMD EPYC).", "r²SCAN single point with independent-particle optics (10 atoms, 5×5×5 k-mesh, 86 bands, k·p interpolation between the k-points): 35 s on 4 vCPUs (AMD EPYC).", "r²SCAN single point with independent-particle optics (10 atoms, 5×5×5 k-mesh, 1 k-point for the optics, 26 empty bands): 13 s on 4 vCPUs (AMD EPYC).", "Together these used 14 vCPU-minutes."]}}